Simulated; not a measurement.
{"material": "Hf0.5Zr0.5O2 with Al on 6.25% of the cation sites and compensating vacancies on 1.56% of the O sites, as a (001) film at +2% biaxial strain", "series": ["Hf0.5Zr0.5O2 with 2 Al on cation sites and 1 anion vacancy, in a cell of 32 formula units, as a (001) film: the strain changes", "Fluorite oxides with 2 Al on cation sites and 1 anion vacancy, in a cell of 32 formula units, as a (001) film at +2% strain: the host changes", "Hf0.5Zr0.5O2 with 2 X on cation sites and 1 anion vacancy, in a cell of 32 formula units, as a (001) film at +2% strain: the element X changes", "Hf0.5Zr0.5O2 with 2n Al on cation sites and n anion vacancies, in a cell of 32 formula units, as a (001) film at +2% strain: the number n changes"], "method": "Plane-wave PAW DFT in our DFT code, with static nuclei, in a neutral periodic cell of 32 formula units, Hf15Zr15Al2O63. Structures were searched with the learned potential PET-MAD, which also proposed the steps, and relaxed on r²SCAN+rVV10's forces at the k-point (¼, ¼, ¼). Values in r²SCAN, PBEsol and LDA are each relaxed again in that functional, on its own lattice, and HSE06's are single points on the r²SCAN+rVV10 structures. Energies, gaps and charges are taken on four k-points that include Γ, after a search for lower electronic states, which also tries spin in the main method, and in the others if the gap is narrow. A gap is between the last filled and the first empty level there, a defect's included. The smooth cutoff is centred at 570 eV, or 510 eV in HSE06. The film is a bulk cell with no surfaces, whose plane is held at this strain from the same composition's stress-free polar phase (positive is tensile). It can stretch and shear out of that plane. The polar phase's long axis is a, its polar and spacer layers alternate along b, and its polar axis is c. Space groups are those of the pure oxides. Each phase was tested for a plateau by relaxing its atoms further, towards 0.001 eV/Å, and then its cell if they moved, and any fall of over 0.5 meV per formula unit was kept. The cations are in one fixed quasi-random arrangement. Coordinations are Hoppe's effective ones, with their weighted bond lengths. PET-MAD tried each compensating vacancy or guest anion on each site in turn, separately in each stress-free phase. The search for the tetragonal phase leans against forms in which Hf and Zr lose their eighth bond, and of two searches for a sevenfold phase, one that keeps it whole is preferred to one that half collapses. Each rival phase is clamped to the same plane, in the lowest of the orientations that fit it best. The polar phase has the film's named orientation, and is listed again in its own lowest one, which is the fair match for its rivals. Lattices are in the first one's axes. The orientations that are tried follow the pure phase's shape and symmetry, so with dopants or vacancies an untried one can lie lower. The other methods keep the main one's orientations, which needn't be their lowest, as the functionals differ in how far they favour a denser one. A phase that wasn't found may last in an orientation that fits less well. Two cells' levels are lined up by the mean electrostatic potential at their O atoms. There is no vibrational, surface or interface energy.", "known_errors": ["The checks against measurements give mean differences, for r²SCAN+rVV10 unless another method is named. Our marks were set beforehand. A value's is in brackets, and changes between compositions or stresses have to be within 50% of their size, with 80% going the right way.", "The polar phase's lattice constants, against measured ones of HfO2 with Ce, Y or Zr and of ZrO2: 0.6% off on 16 values (mark 1%). This met our marks.", "The HSE06 gap, against a film of Hf0.5Zr0.5O2: 6% too high on 1 value (mark 10%). This met our marks.", "The tetragonal phase's energy over the monoclinic's at 0 K, against the heats of that change in hot HfO2 and ZrO2: 28% too high on 2 values (mark 30%); the change is 98% off. This missed our marks.", "Whether the dopants with which one lab found a high remanent polarisation (Y, La, Sr, Ba, Nd, Sm and Er) favour polar over monoclinic HfO2, at 6.25%, more than those with a low one (Al, Ga, In, Mg, Co and Ni): 42 of 42 pairs go the right way. This met our marks. The order within either group wasn't tested.", "Which way HfO2's phases move with more Y, Sr, Ba, Mg or Ce, against experiment: 5 of 6 go the right way. This met our marks. The wrong one is Mg's.", "Other dopants weren't checked, nor the effects of vacancies or strain.", "VASP's r²SCAN+rVV10 differs by 6% on 23 energies (of 36 meV per formula unit on average).", "In undoped crystals, on 33 energies (of 47 meV per formula unit on average), the differences from the RPA are 6% for r²SCAN+rVV10, 33% for r²SCAN, 13% for PBEsol, 35% for LDA and 50% for HSE06.", "A doped cell's stress-free phases are searched twice, the second time harder. So a lower form may remain.", "Another quasi-random arrangement of the dopants changed 84 energies between phases by 24% on average, and 28 meV per formula unit at most."], "doubts": ["Some of these results are doubtful; see the notes after them."], "energy_over_the_polar_phase_meV_per_formula_unit": {"monoclinic (P2₁/c)": {"r²SCAN+rVV10": -63.1, "PBEsol": -79.2, "LDA": -68.3, "HSE06": -88.3, "methods_agree_on_the_sign": "yes among these, but the polar phase isn't kept in r²SCAN"}, "antipolar orthorhombic (Pbca)": {"r²SCAN+rVV10": -1.7, "PBEsol": -2.2, "LDA": -8.8, "HSE06": 12.2, "methods_agree_on_the_sign": "no among these, but the polar phase isn't kept in r²SCAN"}, "best-oriented polar": {"r²SCAN+rVV10": -12.9, "PBEsol": -12.0, "LDA": -11.9, "HSE06": -11.9, "methods_agree_on_the_sign": "yes among these, but the polar phase isn't kept in r²SCAN"}}, "lowest_of_these": {"r²SCAN+rVV10": "monoclinic", "PBEsol": "monoclinic", "LDA": "monoclinic", "HSE06": "monoclinic"}, "changes": {"from": "Hf0.5Zr0.5O2 with Al on 6.25% of the cation sites and compensating vacancies on 1.56% of the O sites, as a (001) film at 0% biaxial strain", "the monoclinic (P2₁/c) phase's energy over that of the polar phase in the film's named orientation, in meV per formula unit": {"r²SCAN+rVV10": -39.5, "PBEsol": -38.2, "LDA": -38.4, "HSE06": -41.8, "methods_agree_on_the_sign": "yes among these, but the polar phase isn't kept in r²SCAN"}, "the antipolar orthorhombic (Pbca) phase's energy over that of the polar phase in the film's named orientation, in meV per formula unit": {"r²SCAN+rVV10": -2.7, "PBEsol": -3.8, "LDA": -7.6, "HSE06": 1.8, "methods_agree_on_the_sign": "too close to tell among these, but the polar phase isn't kept in r²SCAN"}, "the best-oriented polar phase's energy over that of the polar phase in the film's named orientation, in meV per formula unit": {"r²SCAN+rVV10": -12.9, "PBEsol": -12.0, "LDA": -11.9, "HSE06": -11.9, "methods_agree_on_the_sign": "yes among these, but the polar phase isn't kept in r²SCAN"}, "the polar phase's gap, in eV": {"r²SCAN+rVV10": -0.13, "PBEsol": -0.1, "LDA": -0.12, "HSE06": -0.13, "methods_agree_on_the_sign": "yes among these, but the polar phase isn't kept in r²SCAN"}, "the polar phase's last filled and first empty levels, in eV": {"HSE06": [-0.05, -0.18]}}, "phases": {"polar orthorhombic (Pca2₁)": {"search": "PET-MAD relaxed 17 starts, of which 17 kept this phase, and r²SCAN+rVV10 refined 2.", "r²SCAN+rVV10": {"a_b_c_A": [5.345, 5.119, 4.996], "angles_deg": [90.2, 90.2, 90.0], "volume_per_cation_site_A3": 34.18, "by_element": {"Al": {"coordination": 4.8, "bond_A": 1.894, "bader_charge_e": 2.59}, "Hf": {"coordination": 6.4, "bond_A": 2.13, "bader_charge_e": 2.73}, "Zr": {"coordination": 6.3, "bond_A": 2.142, "bader_charge_e": 2.69}, "O": {"coordination": 3.2, "bond_A": 2.118, "bader_charge_e": -1.37}}, "mean_anion_shifts_from_fluorite_A": {"tetragonal_along_a": 0.386, "polar_along_c": 0.212, "antipolar_along_c": 0.241}, "mean_stress_in_the_plane_GPa": 7.4, "rms_shift_from_the_pure_phase_A": 0.19}, "PBEsol": {"a_b_c_A": [5.335, 5.115, 4.988], "angles_deg": [90.3, 90.1, 90.0]}, "LDA": {"a_b_c_A": [5.282, 5.077, 4.943], "angles_deg": [90.3, 90.2, 90.0]}, "gap_eV": {"r²SCAN+rVV10": 3.92, "PBEsol": 3.5, "LDA": 3.49, "HSE06": 5.04}, "lowest_sites_found": [{"what": "anion vacancy", "bonded_sites": ["Al", "Zr", "Zr"], "nearest_dopant_A": 2.2}]}, "monoclinic (P2₁/c)": {"search": "PET-MAD relaxed 18 starts, of which 18 kept this phase, and r²SCAN+rVV10 refined 2.", "r²SCAN+rVV10": {"a_b_c_A": [5.345, 5.119, 5.12], "angles_deg": [90.2, 99.4, 90.0], "volume_per_cation_site_A3": 34.55, "by_element": {"Al": {"coordination": 5.1, "bond_A": 1.917, "bader_charge_e": 2.59}, "Hf": {"coordination": 6.5, "bond_A": 2.121, "bader_charge_e": 2.72}, "Zr": {"coordination": 6.5, "bond_A": 2.128, "bader_charge_e": 2.68}, "O": {"coordination": 3.3, "bond_A": 2.111, "bader_charge_e": -1.37}}, "mean_stress_in_the_plane_GPa": 0.5}, "r²SCAN": {"a_b_c_A": [5.366, 5.131, 5.132], "angles_deg": [90.2, 99.5, 90.0]}, "PBEsol": {"a_b_c_A": [5.335, 5.115, 5.117], "angles_deg": [90.2, 99.7, 90.0]}, "LDA": {"a_b_c_A": [5.282, 5.077, 5.075], "angles_deg": [90.1, 99.7, 90.0]}, "gap_eV": {"r²SCAN+rVV10": 4.3, "r²SCAN": 4.34, "PBEsol": 3.74, "LDA": 3.7, "HSE06": 5.41}, "last_filled_and_first_empty_levels'_shifts_from_the_polar_phase_eV": {"HSE06": [0.09, 0.46]}, "lowest_sites_found": [{"what": "anion vacancy", "bonded_sites": ["Al", "Hf", "Zr"], "nearest_dopant_A": 2.1}]}, "antipolar orthorhombic (Pbca)": {"search": "PET-MAD relaxed 18 starts, of which 18 kept this phase, and r²SCAN+rVV10 refined 1.", "r²SCAN+rVV10": {"a_b_c_A": [5.345, 5.119, 4.919], "angles_deg": [90.5, 90.5, 90.0], "volume_per_cation_site_A3": 33.64, "by_element": {"Al": {"coordination": 4.8, "bond_A": 1.917, "bader_charge_e": 2.59}, "Hf": {"coordination": 6.8, "bond_A": 2.145, "bader_charge_e": 2.73}, "Zr": {"coordination": 6.6, "bond_A": 2.153, "bader_charge_e": 2.68}, "O": {"coordination": 3.3, "bond_A": 2.13, "bader_charge_e": -1.37}}, "mean_stress_in_the_plane_GPa": 7.5}, "r²SCAN": {"a_b_c_A": [5.366, 5.131, 4.931], "angles_deg": [90.5, 90.5, 90.0]}, "PBEsol": {"a_b_c_A": [5.335, 5.115, 4.913], "angles_deg": [90.4, 90.5, 90.0]}, "LDA": {"a_b_c_A": [5.282, 5.077, 4.874], "angles_deg": [90.4, 90.5, 90.0]}, "gap_eV": {"r²SCAN+rVV10": 4.13, "r²SCAN": 4.17, "PBEsol": 3.65, "LDA": 3.62, "HSE06": 5.28}, "last_filled_and_first_empty_levels'_shifts_from_the_polar_phase_eV": {"HSE06": [0.03, 0.27]}, "lowest_sites_found": [{"what": "anion vacancy", "bonded_sites": ["Al", "Zr", "Zr"], "nearest_dopant_A": 2.2}]}, "tetragonal (P4₂/nmc)": {"search": "PET-MAD relaxed 1 start, of which 0 kept this phase, and r²SCAN+rVV10 refined 1.", "not_found": "In r²SCAN+rVV10 it distorted past our own limits for counting it as that phase. It ended 0.44 Å rms from the pure tetragonal phase, with 9 atoms over 0.7 Å from its sites, and 30% of the way to the antipolar phase. That end lies at -44.0 meV per formula unit from the polar phase."}, "best-oriented polar": {"search": "PET-MAD relaxed 18 starts, of which 18 kept this phase, and r²SCAN+rVV10 refined 2.", "r²SCAN+rVV10": {"a_b_c_A": [5.345, 5.119, 4.964], "angles_deg": [90.4, 89.9, 90.0], "volume_per_cation_site_A3": 33.95, "by_element": {"Al": {"coordination": 5.0, "bond_A": 1.905, "bader_charge_e": 2.59}, "Hf": {"coordination": 6.4, "bond_A": 2.128, "bader_charge_e": 2.73}, "Zr": {"coordination": 6.4, "bond_A": 2.14, "bader_charge_e": 2.69}, "O": {"coordination": 3.2, "bond_A": 2.117, "bader_charge_e": -1.37}}, "mean_stress_in_the_plane_GPa": 5.4}, "r²SCAN": {"a_b_c_A": [5.366, 5.131, 4.979], "angles_deg": [90.3, 90.0, 90.0]}, "PBEsol": {"a_b_c_A": [5.335, 5.115, 4.957], "angles_deg": [90.5, 90.0, 90.0]}, "LDA": {"a_b_c_A": [5.282, 5.077, 4.914], "angles_deg": [90.5, 90.0, 90.0]}, "gap_eV": {"r²SCAN+rVV10": 3.97, "r²SCAN": 4.01, "PBEsol": 3.54, "LDA": 3.53, "HSE06": 5.09}, "last_filled_and_first_empty_levels'_shifts_from_the_polar_phase_eV": {"HSE06": [-0.02, 0.03]}}, "non-polar orthorhombic (Pbcn)": {"not_found": "It wasn't found without stress, so it wasn't tried as a film."}}, "r²SCAN+rVV10_structure_of_the_polar_phase": {"cell_A": [[10.69, 0.0, 0.0], [0.0, 10.239, 0.0], [-0.03, -0.031, 9.993]], "fractional_positions": {"Al": "0.9986 0.9975 0.0068; 0.2200 0.4959 0.2695", "Hf": "0.0139 0.0065 0.4997; 0.9834 0.2323 0.7582; 0.0120 0.5029 0.5012; 0.9947 0.7511 0.2509; 0.2642 0.2445 0.4981; 0.2594 0.7341 0.4872; 0.4879 0.2519 0.2535; 0.4802 0.2479 0.7520; 0.5276 0.5106 0.9953; 0.5142 0.5067 0.4963; 0.4892 0.7467 0.2537; 0.7277 0.0067 0.7490; 0.7642 0.2446 0.9984; 0.7677 0.2410 0.4987; 0.7718 0.7475 0.9975", "Zr": "0.9888 0.2378 0.2425; 0.0242 0.5064 0.0056; 0.9828 0.7463 0.7491; 0.2352 0.0093 0.2442; 0.2391 0.0129 0.7440; 0.2691 0.2614 0.0201; 0.2325 0.5071 0.7437; 0.2753 0.7233 0.0134; 0.5072 0.0083 0.9987; 0.5129 0.0096 0.4958; 0.4772 0.7436 0.7427; 0.7366 0.0081 0.2431; 0.7426 0.5044 0.2510; 0.7372 0.5094 0.7440; 0.7625 0.7435 0.4959", "O": "0.1439 0.1471 0.1283; 0.1115 0.1375 0.3782; 0.1393 0.1455 0.6298; 0.0885 0.0831 0.8775; 0.0763 0.4019 0.1789; 0.1808 0.4064 0.4271; 0.0648 0.4034 0.6777; 0.1822 0.4052 0.9182; 0.1672 0.6154 0.1350; 0.1065 0.6338 0.3735; 0.1349 0.6397 0.6229; 0.1176 0.6561 0.8830; 0.0817 0.8955 0.1327; 0.1689 0.8933 0.4022; 0.0726 0.9032 0.6680; 0.3942 0.1210 0.1283; 0.3597 0.1076 0.3760; 0.3860 0.1092 0.6276; 0.3446 0.1223 0.8791; 0.3218 0.3632 0.1888; 0.4334 0.3382 0.4331; 0.3177 0.3447 0.6735; 0.4360 0.3481 0.9290; 0.4189 0.6317 0.1077; 0.3514 0.6022 0.3565; 0.3843 0.6101 0.6135; 0.3660 0.6048 0.8685; 0.3271 0.8522 0.1678; 0.4249 0.8408 0.4238; 0.3110 0.8442 0.6630; 0.3987 0.8622 0.9062; 0.6420 0.1425 0.1212; 0.6123 0.1430 0.3719; 0.6373 0.1421 0.6225; 0.5968 0.1372 0.8722; 0.5745 0.4074 0.1730; 0.6803 0.4055 0.4269; 0.5658 0.4100 0.6764; 0.6873 0.4082 0.9208; 0.6601 0.6352 0.1203; 0.6098 0.6382 0.3705; 0.6346 0.6411 0.6191; 0.6126 0.6487 0.8708; 0.5708 0.9049 0.1689; 0.6751 0.9048 0.4187; 0.5641 0.9067 0.6713; 0.6738 0.9056 0.9234; 0.8955 0.1002 0.1096; 0.8619 0.1085 0.3685; 0.8897 0.1074 0.6196; 0.8398 0.1254 0.8603; 0.8244 0.3411 0.1721; 0.9290 0.3431 0.4209; 0.8211 0.3425 0.6735; 0.9401 0.3386 0.9312; 0.9092 0.6188 0.1248; 0.8620 0.6119 0.3737; 0.8859 0.6096 0.6229; 0.8643 0.6122 0.8746; 0.8252 0.8450 0.1738; 0.9279 0.8484 0.4194; 0.8164 0.8454 0.6715; 0.9300 0.8589 0.9189"}}, "notes_on_the_results": {"doubts": ["In r²SCAN, the polar phase distorted past our own limits for counting it as that phase, or changed its variant. It ended 0.35 Å rms from the pure polar phase, with 9 atoms over 0.7 Å from its sites, and 43% of the way to the monoclinic phase."]}, "run_times": ["one phase's search with PET-MAD, and its r²SCAN+rVV10 relaxations in our DFT code, 5 runs (95 atoms): 831 to 2,025 s each on 4 vCPUs (AMD EPYC).", "one phase's search with PET-MAD, and its r²SCAN+rVV10 relaxations in our DFT code, 5 runs (95 atoms): 923 to 1,705 s each on 8 vCPUs (AMD EPYC).", "tighter r²SCAN+rVV10 relaxations of the phases in our DFT code, 5 runs (95 atoms): 43 to 227 s each on 8 vCPUs (AMD EPYC, Intel Xeon).", "one phase's r²SCAN+rVV10 relaxations in our DFT code as a clamped film, with starts and steps from PET-MAD, 5 runs (95 atoms): 137 to 329 s each on 8 vCPUs (AMD EPYC).", "r²SCAN+rVV10 single points in our DFT code, with a search for lower electronic states and Bader charges (95 atoms): 1,877 s on 8 vCPUs (AMD EPYC).", "the phases, bands and saddle relaxed again in r²SCAN, in our DFT code, with steps from PET-MAD (95 atoms): 602 s on 8 vCPUs (AMD EPYC).", "tighter r²SCAN relaxations of the phases in our DFT code (95 atoms): 168 s on 8 vCPUs (AMD EPYC).", "r²SCAN single points in our DFT code, with a search for lower electronic states (95 atoms): 614 s on 8 vCPUs (Intel Xeon).", "the phases, bands and saddle relaxed again in PBEsol, in our DFT code, with steps from PET-MAD (95 atoms): 3,254 s on 8 vCPUs (AMD EPYC).", "tighter PBEsol relaxations of the phases in our DFT code (95 atoms): 688 s on 8 vCPUs (Intel Xeon).", "PBEsol single points in our DFT code, with a search for lower electronic states (95 atoms): 153 s on 8 vCPUs (AMD EPYC).", "the phases, bands and saddle relaxed again in LDA, in our DFT code, with steps from PET-MAD (95 atoms): 6,704 s on 8 vCPUs (Intel Xeon).", "tighter LDA relaxations of the phases in our DFT code (95 atoms): 195 s on 8 vCPUs (Intel Xeon).", "LDA single points in our DFT code, with a search for lower electronic states (95 atoms): 211 s on 8 vCPUs (Intel Xeon).", "HSE06 single points in our DFT code, with a search for lower electronic states, 2 runs (95 atoms): 14 to 58 s each on one H100."]}